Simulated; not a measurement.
{"series": "Capture at the (+1/0) level of Al_Ga in β-Ga₂O₃, alone and with a neighbouring defect", "what_changes": "the neighbour", "about": "These values are gathered from the members' own records, and the series may have further members that aren't given here. A pair of members is compared in the methods that have both. The methods disagree on it if two put it in opposite orders, each by more than any stated margin, and it's otherwise too close to tell if one is within that margin. Signs are counted likewise. A percentage is null where the mean size is within the margin. Agreement between methods doesn't show that they're right.", "quantities": [{"quantity": "the level above the valence band, in eV", "methods_and_checks": ["DFT, in supercells of 120 to 224 sites, with the screened hybrid HSE06, r²SCAN with 1/ε∞ of exact exchange (DD-r²SCAN), the middle-range hybrid HISS and plain r²SCAN. Each has its own band edges and its own curves, along the line between the two charges' minima. A small v is a vacancy. HSE06's levels passed their lab check, missing 55 measured ones, mostly in Si, Ge and GaN, by 0.13 eV on average (10% of the gap), while HISS's and r²SCAN's failed it. HSE06's differences within a host missed by 0.14 eV, nearly their own mean size, its only three in oxides were about 0.4 eV too shallow, and no gate oxide or silicon nitride was checked."], "members": [{"member": "Al_Ga–v_Ga", "note": "It lies on site 1 of Ga's 2 kinds (4 O at a mean 1.84 Å in the crystal) and site 2 of Ga's 2 kinds (6 O at a mean 2.00 Å in the crystal). 0 is never the stable charge. Its own record has further notes.", "DD-r²SCAN": 2.5, "HISS": 2.33, "r²SCAN": 0.84}, {"member": "Al_Ga–Li_Ga", "note": "It lies on site 1 of Ga's 2 kinds (4 O at a mean 1.84 Å in the crystal) and site 2 of Ga's 2 kinds (6 O at a mean 2.00 Å in the crystal). Its own record has further notes.", "DD-r²SCAN": 1.88, "HISS": 1.7}, {"member": "Al_Ga–Be_Ga", "note": "It lies on site 1 of Ga's 2 kinds (4 O at a mean 1.84 Å in the crystal) and site 2 of Ga's 2 kinds (6 O at a mean 2.00 Å in the crystal). It's outside the gap in r²SCAN.", "DD-r²SCAN": 1.33, "r²SCAN": -0.07}, {"member": "Al_Ga–C_O", "note": "It lies on site 2 of Ga's 2 kinds (6 O at a mean 2.00 Å in the crystal) and site 3 of O's 3 kinds (3 Ga at a mean 1.87 Å in the crystal). +1 is never the stable charge if another defect of the same atoms counts at +2. Its own record has further notes.", "DD-r²SCAN": 3.04, "HISS": 2.93}, {"member": "Al_Ga–N_O", "note": "It lies on site 2 of Ga's 2 kinds (6 O at a mean 2.00 Å in the crystal) and site 3 of O's 3 kinds (3 Ga at a mean 1.87 Å in the crystal). Its own record has further notes.", "DD-r²SCAN": 2.05, "HISS": 2.13, "r²SCAN": 0.58}, {"member": "Al_Ga–O_i", "note": "It lies on site 2 of Ga's 2 kinds (6 O at a mean 2.00 Å in the crystal). Its own record has further notes.", "DD-r²SCAN": 2.17, "HISS": 2.04, "r²SCAN": 0.7}, {"member": "Al_Ga–Mg_Ga", "note": "It lies on site 2 of Ga's 2 kinds (6 O at a mean 2.00 Å in the crystal) and site 2 of Ga's 2 kinds (6 O at a mean 2.00 Å in the crystal). Its own record has further notes. It's outside the gap in r²SCAN.", "DD-r²SCAN": 1.34, "r²SCAN": -0.1}, {"member": "Al_Ga–S_O", "note": "It lies on site 1 of O's 3 kinds (3 Ga at a mean 1.91 Å in the crystal) and site 2 of Ga's 2 kinds (6 O at a mean 2.00 Å in the crystal). +1 is never the stable charge. Its own record has further notes.", "DD-r²SCAN": 1.83, "HISS": 1.72, "r²SCAN": 0.46}, {"member": "Al_Ga–Ca_Ga", "note": "It lies on site 2 of Ga's 2 kinds (6 O at a mean 2.00 Å in the crystal) and site 2 of Ga's 2 kinds (6 O at a mean 2.00 Å in the crystal). Its own record has further notes. It's outside the gap in r²SCAN.", "DD-r²SCAN": 1.3, "HISS": 1.13, "r²SCAN": -0.1}, {"member": "Al_Ga–Ti_Ga", "note": "It lies on site 2 of Ga's 2 kinds (6 O at a mean 2.00 Å in the crystal) and site 2 of Ga's 2 kinds (6 O at a mean 2.00 Å in the crystal).", "DD-r²SCAN": 3.97, "HISS": 3.71, "r²SCAN": 2.96}, {"member": "Al_Ga–Fe_Ga", "note": "It lies on site 2 of Ga's 2 kinds (6 O at a mean 2.00 Å in the crystal) and site 2 of Ga's 2 kinds (6 O at a mean 2.00 Å in the crystal). Its own record has further notes.", "DD-r²SCAN": 0.89, "r²SCAN": 0.48}, {"member": "Al_Ga–Zn_Ga", "note": "It lies on site 1 of Ga's 2 kinds (4 O at a mean 1.84 Å in the crystal) and site 2 of Ga's 2 kinds (6 O at a mean 2.00 Å in the crystal). Its own record has further notes.", "DD-r²SCAN": 1.42, "HISS": 1.21, "r²SCAN": 0.01}]}, {"quantity": "the mean of the two charges' relaxation energies, in eV", "methods_and_checks": ["DFT, in supercells of 120 to 224 sites, with the screened hybrid HSE06, r²SCAN with 1/ε∞ of exact exchange (DD-r²SCAN), the middle-range hybrid HISS and plain r²SCAN. Each has its own band edges and its own curves, along the line between the two charges' minima. A small v is a vacancy. These missed their lab check: 20 in HSE06, mostly in GaN, were too large by 0.17 eV on average (53% of their mean), as an offset and not a factor, though changes within a host were good to 28%."], "members": [{"member": "Al_Ga–v_Ga", "note": "It lies on site 1 of Ga's 2 kinds (4 O at a mean 1.84 Å in the crystal) and site 2 of Ga's 2 kinds (6 O at a mean 2.00 Å in the crystal). 0 is never the stable charge. Its own record has further notes.", "DD-r²SCAN": 1.36, "r²SCAN": 0.97}, {"member": "Al_Ga–Li_Ga", "note": "It lies on site 1 of Ga's 2 kinds (4 O at a mean 1.84 Å in the crystal) and site 2 of Ga's 2 kinds (6 O at a mean 2.00 Å in the crystal). Its own record has further notes. r²SCAN's rests on an extended curve.", "DD-r²SCAN": 1.35, "HISS": 1.43, "r²SCAN": 0.66}, {"member": "Al_Ga–Be_Ga", "note": "It lies on site 1 of Ga's 2 kinds (4 O at a mean 1.84 Å in the crystal) and site 2 of Ga's 2 kinds (6 O at a mean 2.00 Å in the crystal). HSE06's and r²SCAN's rest on an extended curve.", "DD-r²SCAN": 1.44, "HISS": 1.54}, {"member": "Al_Ga–C_O", "note": "It lies on site 2 of Ga's 2 kinds (6 O at a mean 2.00 Å in the crystal) and site 3 of O's 3 kinds (3 Ga at a mean 1.87 Å in the crystal). +1 is never the stable charge if another defect of the same atoms counts at +2. Its own record has further notes.", "HISS": 1.62, "r²SCAN": 1.37}, {"member": "Al_Ga–N_O", "note": "It lies on site 2 of Ga's 2 kinds (6 O at a mean 2.00 Å in the crystal) and site 3 of O's 3 kinds (3 Ga at a mean 1.87 Å in the crystal). Its own record has further notes. HSE06's, DD-r²SCAN's, HISS's and r²SCAN's rest on an extended curve.", "DD-r²SCAN": 3.38, "HISS": 3.68, "r²SCAN": 2.51}, {"member": "Al_Ga–O_i", "note": "It lies on site 2 of Ga's 2 kinds (6 O at a mean 2.00 Å in the crystal). Its own record has further notes. r²SCAN's rests on an extended curve.", "DD-r²SCAN": 1.74, "HISS": 1.8}, {"member": "Al_Ga–Mg_Ga", "note": "It lies on site 2 of Ga's 2 kinds (6 O at a mean 2.00 Å in the crystal) and site 2 of Ga's 2 kinds (6 O at a mean 2.00 Å in the crystal). Its own record has further notes. HSE06's rests on an extended curve.", "DD-r²SCAN": 1.37, "r²SCAN": 0.32}, {"member": "Al_Ga–S_O", "note": "It lies on site 1 of O's 3 kinds (3 Ga at a mean 1.91 Å in the crystal) and site 2 of Ga's 2 kinds (6 O at a mean 2.00 Å in the crystal). +1 is never the stable charge. Its own record has further notes. r²SCAN's rests on an extended curve.", "DD-r²SCAN": 1.07, "HISS": 1.12}, {"member": "Al_Ga–Ca_Ga", "note": "It lies on site 2 of Ga's 2 kinds (6 O at a mean 2.00 Å in the crystal) and site 2 of Ga's 2 kinds (6 O at a mean 2.00 Å in the crystal). Its own record has further notes. HSE06's rests on an extended curve.", "DD-r²SCAN": 1.34, "HISS": 1.43, "r²SCAN": 0.32}, {"member": "Al_Ga–Ti_Ga", "note": "It lies on site 2 of Ga's 2 kinds (6 O at a mean 2.00 Å in the crystal) and site 2 of Ga's 2 kinds (6 O at a mean 2.00 Å in the crystal). r²SCAN's rests on an extended curve.", "r²SCAN": 0.89}, {"member": "Al_Ga–Fe_Ga", "note": "It lies on site 2 of Ga's 2 kinds (6 O at a mean 2.00 Å in the crystal) and site 2 of Ga's 2 kinds (6 O at a mean 2.00 Å in the crystal). Its own record has further notes. r²SCAN's rests on an extended curve.", "DD-r²SCAN": 1.03, "r²SCAN": 0.92}, {"member": "Al_Ga–Zn_Ga", "note": "It lies on site 1 of Ga's 2 kinds (4 O at a mean 1.84 Å in the crystal) and site 2 of Ga's 2 kinds (6 O at a mean 2.00 Å in the crystal). Its own record has further notes. HSE06's and r²SCAN's rest on an extended curve.", "DD-r²SCAN": 1.31, "r²SCAN": 0.61}]}, {"quantity": "the classical barrier to capturing an electron, in eV, where the level is in the gap and the curves give one under 2.5", "methods_and_checks": ["DFT, in supercells of 120 to 224 sites, with the screened hybrid HSE06, r²SCAN with 1/ε∞ of exact exchange (DD-r²SCAN), the middle-range hybrid HISS and plain r²SCAN. Each has its own band edges and its own curves, along the line between the two charges' minima. A small v is a vacancy. These missed their lab check: half of 16 in HSE06 were 0.12 to 2.3 eV where the measured activation energy is under 0.09, so a high one doesn't show that the real capture is slow."], "members": [{"member": "Al_Ga–v_Ga", "note": "It lies on site 1 of Ga's 2 kinds (4 O at a mean 1.84 Å in the crystal) and site 2 of Ga's 2 kinds (6 O at a mean 2.00 Å in the crystal). 0 is never the stable charge. Its own record has further notes. HSE06's, DD-r²SCAN's and r²SCAN's rest on an extended curve."}, {"member": "Al_Ga–Li_Ga", "note": "It lies on site 1 of Ga's 2 kinds (4 O at a mean 1.84 Å in the crystal) and site 2 of Ga's 2 kinds (6 O at a mean 2.00 Å in the crystal). Its own record has further notes. HSE06's is not found, as the level stops moving. DD-r²SCAN's and HISS's rest on an extended curve. In HSE06 the carrier moves to other atoms on the way to the conduction band, and the curves follow it."}, {"member": "Al_Ga–Be_Ga", "note": "It lies on site 1 of Ga's 2 kinds (4 O at a mean 1.84 Å in the crystal) and site 2 of Ga's 2 kinds (6 O at a mean 2.00 Å in the crystal). HSE06's, DD-r²SCAN's and HISS's rest on an extended curve."}, {"member": "Al_Ga–C_O", "note": "It lies on site 2 of Ga's 2 kinds (6 O at a mean 2.00 Å in the crystal) and site 3 of O's 3 kinds (3 Ga at a mean 1.87 Å in the crystal). +1 is never the stable charge if another defect of the same atoms counts at +2. Its own record has further notes. r²SCAN's rests on an extended curve.", "HISS": 0.09, "r²SCAN": 0.0}, {"member": "Al_Ga–N_O", "note": "It lies on site 2 of Ga's 2 kinds (6 O at a mean 2.00 Å in the crystal) and site 3 of O's 3 kinds (3 Ga at a mean 1.87 Å in the crystal). Its own record has further notes. DD-r²SCAN's, HISS's and r²SCAN's rest on an extended curve.", "DD-r²SCAN": 0.08}, {"member": "Al_Ga–O_i", "note": "It lies on site 2 of Ga's 2 kinds (6 O at a mean 2.00 Å in the crystal). Its own record has further notes.", "DD-r²SCAN": 0.46, "HISS": 0.41, "r²SCAN": 0.15}, {"member": "Al_Ga–Mg_Ga", "note": "It lies on site 2 of Ga's 2 kinds (6 O at a mean 2.00 Å in the crystal) and site 2 of Ga's 2 kinds (6 O at a mean 2.00 Å in the crystal). Its own record has further notes. HSE06's, DD-r²SCAN's and HISS's rest on an extended curve."}, {"member": "Al_Ga–S_O", "note": "It lies on site 1 of O's 3 kinds (3 Ga at a mean 1.91 Å in the crystal) and site 2 of Ga's 2 kinds (6 O at a mean 2.00 Å in the crystal). +1 is never the stable charge. Its own record has further notes."}, {"member": "Al_Ga–Ca_Ga", "note": "It lies on site 2 of Ga's 2 kinds (6 O at a mean 2.00 Å in the crystal) and site 2 of Ga's 2 kinds (6 O at a mean 2.00 Å in the crystal). Its own record has further notes. HSE06's, DD-r²SCAN's and HISS's rest on an extended curve."}, {"member": "Al_Ga–Ti_Ga", "note": "It lies on site 2 of Ga's 2 kinds (6 O at a mean 2.00 Å in the crystal) and site 2 of Ga's 2 kinds (6 O at a mean 2.00 Å in the crystal). r²SCAN's rests on an extended curve.", "DD-r²SCAN": 0.03, "HISS": 0.04}, {"member": "Al_Ga–Fe_Ga", "note": "It lies on site 2 of Ga's 2 kinds (6 O at a mean 2.00 Å in the crystal) and site 2 of Ga's 2 kinds (6 O at a mean 2.00 Å in the crystal). Its own record has further notes."}, {"member": "Al_Ga–Zn_Ga", "note": "It lies on site 1 of Ga's 2 kinds (4 O at a mean 1.84 Å in the crystal) and site 2 of Ga's 2 kinds (6 O at a mean 2.00 Å in the crystal). Its own record has further notes. HSE06's, DD-r²SCAN's, HISS's and r²SCAN's rest on an extended curve."}]}, {"quantity": "the classical barrier to capturing a hole, in eV, where the level is in the gap and the curves give one under 2.5", "methods_and_checks": ["DFT, in supercells of 120 to 224 sites, with the screened hybrid HSE06, r²SCAN with 1/ε∞ of exact exchange (DD-r²SCAN), the middle-range hybrid HISS and plain r²SCAN. Each has its own band edges and its own curves, along the line between the two charges' minima. A small v is a vacancy. These missed their lab check: half of 16 in HSE06 were 0.12 to 2.3 eV where the measured activation energy is under 0.09, so a high one doesn't show that the real capture is slow."], "members": [{"member": "Al_Ga–v_Ga", "note": "It lies on site 1 of Ga's 2 kinds (4 O at a mean 1.84 Å in the crystal) and site 2 of Ga's 2 kinds (6 O at a mean 2.00 Å in the crystal). 0 is never the stable charge. Its own record has further notes. HSE06's and DD-r²SCAN's rest on an extended curve.", "r²SCAN": 0.0}, {"member": "Al_Ga–Li_Ga", "note": "It lies on site 1 of Ga's 2 kinds (4 O at a mean 1.84 Å in the crystal) and site 2 of Ga's 2 kinds (6 O at a mean 2.00 Å in the crystal). Its own record has further notes. DD-r²SCAN's and r²SCAN's rest on an extended curve.", "DD-r²SCAN": 0.08, "HISS": 0.02, "r²SCAN": 0.04}, {"member": "Al_Ga–Be_Ga", "note": "It lies on site 1 of Ga's 2 kinds (4 O at a mean 1.84 Å in the crystal) and site 2 of Ga's 2 kinds (6 O at a mean 2.00 Å in the crystal). HSE06's and DD-r²SCAN's rest on an extended curve.", "DD-r²SCAN": 0.0, "HISS": 0.02}, {"member": "Al_Ga–C_O", "note": "It lies on site 2 of Ga's 2 kinds (6 O at a mean 2.00 Å in the crystal) and site 3 of O's 3 kinds (3 Ga at a mean 1.87 Å in the crystal). +1 is never the stable charge if another defect of the same atoms counts at +2. Its own record has further notes. HSE06's, DD-r²SCAN's, HISS's and r²SCAN's rest on an extended curve.", "r²SCAN": 0.01}, {"member": "Al_Ga–N_O", "note": "It lies on site 2 of Ga's 2 kinds (6 O at a mean 2.00 Å in the crystal) and site 3 of O's 3 kinds (3 Ga at a mean 1.87 Å in the crystal). Its own record has further notes.", "DD-r²SCAN": 0.02, "HISS": 0.07}, {"member": "Al_Ga–O_i", "note": "It lies on site 2 of Ga's 2 kinds (6 O at a mean 2.00 Å in the crystal). Its own record has further notes. DD-r²SCAN's, HISS's and r²SCAN's rest on an extended curve.", "DD-r²SCAN": 0.06, "HISS": 0.02, "r²SCAN": 0.07}, {"member": "Al_Ga–Mg_Ga", "note": "It lies on site 2 of Ga's 2 kinds (6 O at a mean 2.00 Å in the crystal) and site 2 of Ga's 2 kinds (6 O at a mean 2.00 Å in the crystal). Its own record has further notes. HSE06's and DD-r²SCAN's rest on an extended curve.", "DD-r²SCAN": 0.0, "HISS": 0.01}, {"member": "Al_Ga–S_O", "note": "It lies on site 1 of O's 3 kinds (3 Ga at a mean 1.91 Å in the crystal) and site 2 of Ga's 2 kinds (6 O at a mean 2.00 Å in the crystal). +1 is never the stable charge. Its own record has further notes. HSE06's and r²SCAN's rest on an extended curve.", "r²SCAN": 0.02}, {"member": "Al_Ga–Ca_Ga", "note": "It lies on site 2 of Ga's 2 kinds (6 O at a mean 2.00 Å in the crystal) and site 2 of Ga's 2 kinds (6 O at a mean 2.00 Å in the crystal). Its own record has further notes. HSE06's and DD-r²SCAN's rest on an extended curve.", "DD-r²SCAN": 0.0, "HISS": 0.01}, {"member": "Al_Ga–Ti_Ga", "note": "It lies on site 2 of Ga's 2 kinds (6 O at a mean 2.00 Å in the crystal) and site 2 of Ga's 2 kinds (6 O at a mean 2.00 Å in the crystal)."}, {"member": "Al_Ga–Fe_Ga", "note": "It lies on site 2 of Ga's 2 kinds (6 O at a mean 2.00 Å in the crystal) and site 2 of Ga's 2 kinds (6 O at a mean 2.00 Å in the crystal). Its own record has further notes. DD-r²SCAN's and r²SCAN's rest on an extended curve.", "DD-r²SCAN": 0.0, "HISS": 0.02, "r²SCAN": 0.04}, {"member": "Al_Ga–Zn_Ga", "note": "It lies on site 1 of Ga's 2 kinds (4 O at a mean 1.84 Å in the crystal) and site 2 of Ga's 2 kinds (6 O at a mean 2.00 Å in the crystal). Its own record has further notes. HSE06's, DD-r²SCAN's and r²SCAN's rest on an extended curve.", "DD-r²SCAN": 0.02, "HISS": 0.0}]}]}